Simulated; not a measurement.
{"formula": "BaFePuO6", "space_group": "P-31c", "property": "relaxed structure and formation energy", "method": {"name": "r²SCAN+U (U = 2.5 eV on Fe and 1 eV on Pu)", "program": "dft", "known_error": "On 18 oxides and halides of Np and Pu in our tests, each left out of the fit of its elements' energies, it missed measured formation enthalpies by 0.04 eV per atom on average, but, partly against estimated enthalpies, it put some halides 0.05 to 0.27 too low."}, "notes": ["A learned potential took the relaxation's first steps, and DFT finished it. No distortion of lower symmetry was looked for, except any that an order of spins or orbitals brings, so the crystal may be unstable against one.", "The values with spin–orbit coupling rest on a further run, with no atom moved and the spins started along c. All the others leave it out.", "The hull is built from a list of measured and predicted phases of these elements, in the same method. Most of those were relaxed by a learned potential and then loosely by DFT, which in a few left the potential's cell as it was.", "The energies of the metals with a U, and of O₂, F₂ and Cl₂, each have a shift that is fitted to measured formation enthalpies.", "The density takes Pu's mass number as 244.", "The formation energy is relative to bcc Ba, Fe's fitted energy, Pu's fitted energy and O₂'s fitted energy.", "Our list of phases has no other structure of this formula, so none was compared.", "The moments on plutonium are the spins alone, without the orbital moment, which opposes the spin and is usually as large or larger. The real moments on plutonium, and their order, may be quite different, or they may vanish.", "Plutonium has no stable isotope, so this crystal is radioactive.", "The formation energy isn't corrected for spin–orbit coupling.", "In our tests on oxides, the gap in r²SCAN with a U missed measured ones by 0.5 eV on average, and was about as often too wide as too narrow.", "With spin–orbit coupling a gap in r²SCAN+U is usually too narrow, so it needn't be nearer the real one than the gap without.", "r²SCAN+U can choose the wrong magnetic order, or give one to a crystal that really has none."], "caution": "Some of these results are doubtful; see the notes after them.", "structure": {"cell": {"a": 5.362, "c": 11.554}, "sites": [["Ba", "2b", 0, 0, 0], ["Fe", "2c", "1/3", "2/3", 0.25], ["Pu", "2d", "2/3", "1/3", 0.25], ["O", "12i", 0.0042, 0.3772, 0.6543]], "relaxed_in": "r²SCAN+U (U = 2.5 eV on Fe and 1 eV on Pu)", "before_relaxation": {"source": "a calculated one from the Alexandria database", "space_group": "P-31c", "cell": {"a": 5.414, "c": 11.665}, "sites": [["Ba", "2b", 0, 0, 0], ["Fe", "2c", "1/3", "2/3", 0.25], ["Pu", "2d", "2/3", "1/3", 0.25], ["O", "12i", 0.0046, 0.3779, 0.6544]]}}, "values": {"formation_energy_eV_per_atom": -2.362, "energy_above_hull_meV_per_atom": 109, "band_gap_eV": 1.67, "gap_is_direct": false, "least_direct_gap_eV": 1.74, "density_g_per_cm3": 6.16, "volume_Å3_per_atom": 15.98, "magnetic_order": "ferromagnetic", "kind_of_order_is_decided_in_this_method": false, "net_moment_μB_per_formula_unit": 6.0, "band_gap_with_spin_orbit_eV": 1.43, "dimensions_of_bonding": 3, "is_polar": false, "nearest_neighbours_Å": {"Pu–O": 2.0, "Fe–O": 2.03, "Ba–O": 2.69}, "neighbours": {"Ba": "6 O at 2.69 Å [BaO₆ octahedron, angles 81 to 99°]", "Fe": "6 O at 2.03 Å [FeO₆ octahedron, angles 79 to 96°]", "Pu": "6 O at 2.00 Å [PuO₆ octahedron, angles 80 to 96°]", "O": "1 Pu at 2.00 Å, 1 Fe at 2.03 Å and 1 Ba at 2.69 Å"}, "shortest_distances_of_other_pairs_Å": {"Fe–Pu": 3.1}, "lowest_mixture_of_other_formulas": [{"formula": "BaPuO4", "space_group": "Pbcm", "share_of_atoms": 0.667, "formation_energy_eV_per_atom": -2.996, "structure_is_by_analogy": true}, {"formula": "Fe2O3", "space_group": "R-3c", "share_of_atoms": 0.278, "formation_energy_eV_per_atom": -1.703, "structure_is_from": "the Materials Project"}, {"formula": "O2", "share_of_atoms": 0.056}], "energy_above_that_mixture_meV_per_atom": 109}, "notes_on_the_results": {"notes": ["Through its 6 O, Ba shares corners with 6 Fe and 6 Pu. Through its 6 O, Fe shares edges with 3 Pu, and corners with 6 Ba. Through its 6 O, Pu shares edges with 3 Fe, and corners with 6 Ba.", "The magnetic order is undecided, since the lowest states are too close to rank with confidence.", "The gap depends on the order: in r²SCAN+U and on the same k-points, another state, with opposed spins and no net moment, has a gap that is 0.13 eV wider.", "Occupations of the d and f shells' natural orbitals, out of 1 for each spin, with U = 2.5 eV on Fe and 1 eV on Pu: Fe, majority 1.00 × 2, 0.99 × 3 and minority 0.27 × 2, 0.10 × 2, 0.08; Pu, majority 0.99, 0.51 × 3, 0.24 × 2, 0.21 and minority 0.38, 0.34 × 2, 0.18 × 3, 0.02. These 5f orbitals are found without spin–orbit coupling, which would mix them, so the real states are combinations of them.", "The electrons with a U may settle in several states, and this is the lowest that a search found in this cell.", "The band gap is indirect, from M to a point near k = (0.17, 0.17, 0). Both edges of the gap belong to the majority spin. The least direct gap within one spin lies at a point near k = (0.65, −0.31, 0.37). Here k is in the reciprocal axes of the conventional cell."]}, "run_times": {"relaxation_and_ground_state": ["The learned potential PET-OMat, first guess at the structure, which DFT may not use (18 atoms): 8 s on 4 vCPUs (AMD EPYC).", "r²SCAN+U single point, 19 runs (18 atoms): from 44 s (48 k-points, spin-polarised, light settings) to 13 min (48 k-points, spin-polarised) on 4 vCPUs (Intel Xeon), summing to 49 min.", "r²SCAN+U single point, 12 runs (spin-polarised): from 8 s (36 atoms, 25 k-points, light settings) to 4.5 min (36 atoms, 96 k-points) on 16 vCPUs, summing to 10 min.", "r²SCAN+U search for the lowest filling of the orbitals, 4 runs (18 atoms, 12 k-points, spin-polarised, light settings): 39 s to 7.1 min each on 4 vCPUs (Intel Xeon), summing to 13 min.", "r²SCAN+U relaxation, 7 runs (spin-polarised): from 60 s (18 atoms, 48 k-points, 5 steps) to 30 min (18 atoms, 75 k-points, 20 steps) on 16 vCPUs (Intel Xeon), summing to 45 min.", "r²SCAN+U single point with band energies, 3 runs (18 atoms, 192 k-points, spin-polarised): from 37 s (bands at 21 k-points) to 49 s (bands at 36 k-points) on 16 vCPUs (Intel Xeon), summing to 2.2 min.", "r²SCAN+U single point with band energies (18 atoms, 32 k-points, bands at 15 k-points, spin-polarised): 2.1 min on 4 vCPUs (Intel Xeon).", "r²SCAN+U+SOC single point with band energies, 2 runs (18 atoms, 32 k-points): 81 s (bands at 15 k-points) and 8.8 min (with a search for the band edges over many further k-points) on 16 vCPUs (Intel Xeon).", "Together these used 22 vCPU-hours."]}}